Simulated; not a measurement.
{"formula": "Y(CN2)F", "space_group": "Cmcm", "property": "spin–orbit splittings at the band edges", "method": {"name": "r²SCAN with spin–orbit coupling", "program": "dft", "known_error": "In our tests on 11 semiconductors with no atom heavier than tellurium, r²SCAN's split-off energies were typically 5% under the measured ones (in Carrier and Wei, arXiv:cond-mat/0403409), while its gaps are usually too narrow, and its spin splittings have had only one test against measurement (Sakano et al., arXiv:1205.3005)."}, "notes": ["The bands, and so the gap, were made self-consistent with spin–orbit coupling, with no atom moved.", "The crystal has an inversion, which with time reversal keeps every level twofold, so no band's spins are split.", "Coordinates of k are in the reciprocal axes of the conventional cell.", "The remaining notes are on the crystal's structure and ground state.", "The gap in r²SCAN is typically 20 to 30% too narrow, by our tests."], "values": {"r²SCAN_gap_without_the_coupling_eV": 3.29, "r²SCAN_gap_with_the_coupling_eV": 3.29, "valence_top_at": "zone-boundary point k = (0, 1, 0)", "conduction_bottom_at": "zone-boundary point k = (0, 1, 0)", "valence_spin_splitting_meV": 0, "valence_spin_splitting_coefficient_α_eV_Å": 0, "conduction_spin_splitting_meV": 0, "conduction_spin_splitting_coefficient_α_eV_Å": 0}, "structure": {"cell": {"a": 3.49, "b": 9.076, "c": 7.433}, "sites": [["Y", "4c", 0, 0.2688, 0.25], ["C", "4a", 0, 0, 0], ["N", "8f", 0, 0.127, 0.5543], ["F", "4c", 0, 0.612, 0.25]], "relaxed_in": "r²SCAN", "starting_structure": "a calculated one from the Alexandria database"}, "ground_state": {"method": "r²SCAN", "program": "dft", "energy_above_hull_meV_per_atom": 17, "magnetic_order": "none"}, "notes_on_the_results": {"notes": ["Without the coupling, neither edge is a threefold level that lies clear of the other bands, so no split-off energy is given."]}, "run_times": {"this_property": ["r²SCAN+SOC single point with band energies (10 atoms, 80 k-points, with a search for the band edges over many further k-points): 5 s on 16 vCPUs (AMD EPYC)."]}}